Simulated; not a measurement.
{"formula": "Cu6As4S9", "space_group": "P1", "property": "point defect", "of": {"defect": "Mg on Cu's site", "site": ["Cu", "1a", 0.8518, 0.9369, 0.6099]}, "method": {"name": "r²SCAN supercell at one k-point, searched from several starting structures in PBEsol, corrected for its size, and set against HSE06's band edges", "program": "VASP 6.6.1, with our DFT code for the band edges and the permittivity, and pydefect 0.10.1 for the correction"}, "notes": ["This Mg has its usual valence at a charge of +1, so at −1 the last electrons may be trapped on the host's atoms beside it, or lie in its own 3s shell. Only the nearest neighbours are listed, so longer bonds may be left out.", "The remaining notes are on the crystal's structure and ground state.", "r²SCAN puts Cu's and Ag's filled d levels too high, so such a compound's gap is typically 0.6 to 1.1 eV too narrow, and can close."], "caution": "Some of these results are doubtful; see the notes after them.", "values": {"host_band_gap_eV": 1.11, "stable_charges": [1, -1], "further_charges_may_be_stable": true, "transition_levels": [{"charges": "+1/-1", "above_valence_band_eV": 0.58, "below_conduction_band_eV": 0.53}], "formation_energy_with_fermi_level_at_valence_band_top_eV": {"+1": 0.26, "-1": 1.42}, "formation_energy_with_fermi_level_in_mid_gap_eV": 0.81, "growth_for_these_energies": {"favours_the_defect": "most", "chemical_potentials_from_elements_at_0_K_eV": {"Mg": -3.02, "Cu": -0.45}, "in_equilibrium_with": ["the phases into which the crystal would decompose, in its place", "elemental As", "solid As₄S₄ from the Materials Project", "solid Cu₉As₄S₁₂ (structure by analogy)", "solid MgS from the Materials Project"]}}, "structure": {"cell": {"a": 9.078, "b": 9.07, "c": 9.829, "alpha": 90.11, "beta": 107.75, "gamma": 109.44}, "sites": [["Cu", "1a", 0, 0, 0], ["Cu", "1a", 0.0441, 0.3502, 0.8063], ["Cu", "1a", 0.1327, 0.0503, 0.3971], ["Cu", "1a", 0.3369, 0.4508, 0.5994], ["Cu", "1a", 0.378, 0.7764, 0.4043], ["Cu", "1a", 0.4468, 0.143, 0.1904], ["Cu", "1a", 0.4979, 0.4978, 0.9969], ["Cu", "1a", 0.5759, 0.1692, 0.6014], ["Cu", "1a", 0.647, 0.5259, 0.3848], ["Cu", "1a", 0.6911, 0.9051, 0.1918], ["Cu", "1a", 0.8043, 0.5962, 0.8066], ["Cu", "1a", 0.8518, 0.9369, 0.6099], ["As", "1a", 0.091, 0.6983, 0.6134], ["As", "1a", 0.1764, 0.3894, 0.2177], ["As", "1a", 0.2558, 0.7536, 0.999], ["As", "1a", 0.2811, 0.0657, 0.7817], ["As", "1a", 0.5095, 0.8319, 0.7843], ["As", "1a", 0.756, 0.2549, 1.0007], ["As", "1a", 0.8713, 0.2854, 0.3738], ["As", "1a", 0.9286, 0.6106, 0.2052], ["S", "1a", 0.054, 0.1022, 0.8004], ["S", "1a", 0.0816, 0.4387, 0.5982], ["S", "1a", 0.1313, 0.7963, 0.3941], ["S", "1a", 0.2015, 0.1509, 0.2019], ["S", "1a", 0.2493, 0.4914, 1.0094], ["S", "1a", 0.3359, 0.1976, 0.6002], ["S", "1a", 0.4014, 0.5328, 0.3963], ["S", "1a", 0.4363, 0.8856, 0.2058], ["S", "1a", 0.4889, 0.2433, 0.9887], ["S", "1a", 0.549, 0.5988, 0.7955], ["S", "1a", 0.5932, 0.9258, 0.5995], ["S", "1a", 0.6343, 0.2735, 0.4048], ["S", "1a", 0.6999, 0.6543, 0.1972], ["S", "1a", 0.7409, 0.9893, 0.9866], ["S", "1a", 0.7831, 0.3352, 0.7942], ["S", "1a", 0.8367, 0.6815, 0.5946], ["S", "1a", 0.8799, 0.0429, 0.4027], ["S", "1a", 0.9964, 0.7473, 0.0107]], "relaxed_in": "r²SCAN", "starting_structure": "a measured one from the Crystallography Open Database"}, "ground_state": {"method": "r²SCAN", "program": "our DFT code", "energy_above_hull_meV_per_atom": 32, "magnetic_order": "none"}, "notes_on_the_results": {"notes": ["Charges from +1 to −1 were calculated, in a supercell of 76 atoms whose images lie 10.5 Å apart. There, at one mean-value k-point, away from Γ, VASP relaxed 13 defect structures with PBEsol, and then, with r²SCAN, the best at each charge that the defect held. A relaxation stops, often at its first step in the second functional, once it is predicted to gain under 4 meV more in the first or 8 meV in the second, and that gain is counted. One that runs out of steps may have up to 50 meV left. The size correction (after Kumagai and Oba) uses a static permittivity of 13.0 to 15.3 by axis, from our DFT code's perturbation theory with r²SCAN. That functional gives this crystal a direct gap of only 0.52 eV, so the permittivity is a rough one, from a coarse k-mesh that avoids the points of high symmetry. Of three sites it is on the one that is lowest at a charge of +1, by 0.05 and 0.21 eV in PBEsol. Its other charges were started only there, and on another site its levels may differ. Of the twelve sites that Cu has, only three were calculated.", "Aligned by the mean electrostatic potential, HSE06's valence-band top lies 0.54 eV below r²SCAN's, and its conduction-band bottom 0.07 eV above r²SCAN's, whose gap is 0.50 eV with the supercell's settings. Unless it is said below, a deep level stays put while those edges move, so its depth changes by that edge's shift.", "The level (+1/−1) is where those two charges cross, but the charge 0 may be stable between them, since not every starting structure settled in the search for a distortion that traps its electron. The charge of −1 may not be stable at all, since the state at a charge of 0 may lie lower.", "At a charge of +1, it has 4 S at 2.41 Å, where Cu had 4 S at 2.28 to 2.30 Å. At a charge of −1, it has 4 S at 2.41 to 2.44 Å, where Cu had 4 S at 2.28 to 2.30 Å.", "These energies put the crystal 32 meV per atom above its competing phases of other formulas, so it is taken as level with them, which narrows the chemical potentials' range or fixes them.", "Not every starting structure settled in the search for a distortion that traps an electron at a charge of +1, so a lower state at a charge of 0 may have been missed.", "These further numbers aren't settled. With a calculated band mass of 0.82 free-electron masses, a hydrogen-like model would bind the electron at a charge of 0 by roughly 0.054 eV."], "on_the_method": {"known_error": "Twenty donors' levels were 0.15 eV from measured ones on average, but the seven deeper than 0.1 eV were 0.4 off and the worst 1.4; formation energies were 0.5 eV off for Schottky and Frenkel pairs, nearly all in halides, and a like calculation of neutral oxygen vacancies was 0.8 eV off."}}, "run_times": {"this_property": ["Our DFT code, r²SCAN single point (38 atoms, 18 k-points): 11 s on 16 vCPUs (AMD EPYC).", "Our DFT code, HSE06 single point with band energies (38 atoms, 12 k-points, bands at 3 k-points): 6.2 min on 32 vCPUs (AMD EPYC).", "Our DFT code, r²SCAN single point with band energies (38 atoms, 36 k-points, bands at 4 k-points): 49 s on 16 vCPUs (AMD EPYC).", "Our DFT code, r²SCAN DFPT permittivity and Born charges with their ground state (38 atoms, 12 k-points): 25 min on 16 vCPUs (AMD EPYC).", "Our DFT code, r²SCAN DFPT Γ-point phonons with their ground state (38 atoms, 12 k-points): 8.3 min on 16 vCPUs (AMD EPYC).", "pydefect, finite-size charge corrections, 12 runs: 2 s each on 4 vCPUs, summing to 24 s.", "Its runs, timed or not, include those on the perfect crystal, and any on an element, but not those behind its hull of competing phases."]}}